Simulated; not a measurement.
{"formula": "Na2Cu2NpSe4", "space_group": "C2/m", "property": "Bader charges", "method": {"name": "r²SCAN, with Bader's analysis of the density", "program": "our DFT code", "known_error": "In our tests on over 100 crystals, our DFT code's and VASP's mean charges of an element differed by 0.01 e in the median, and by about 0.3 e at most, in perchlorates, where our DFT code's match a calculation with all the electrons."}, "notes": ["Sites are numbered by element in the order of the structure's list, and are given only where an element's atoms differ by 0.05 e or more.", "A Bader charge is not an oxidation state: in a salt it's usually smaller, and in an alloy it also counts how the atoms share the space.", "Our own script averages the atoms' charges, and gives any maximum of the density on a bond between two like atoms of a non-metal or metalloid to those atoms.", "The values leave out spin–orbit coupling.", "The remaining notes are on the crystal's structure and ground state.", "A partly filled 5f shell has several states in r²SCAN, and a calculation can end in one that is up to 0.1 eV per atom above the lowest, with another gap and another ranking of the magnetic orders.", "The ground state's moments on neptunium are the spins alone, without the orbital moments that spin–orbit coupling brings. The real moments on neptunium, and their order, may be quite different, or they may vanish.", "r²SCAN puts the filled 5f levels of neptunium too high and the empty ones too low, so the real gap may be much wider than r²SCAN's.", "r²SCAN can choose the wrong magnetic order, or give one to a crystal that really has none."], "caution": "The crystal's structure or ground state is in some doubt; see the notes after the results.", "values": {"mean_charges_e": {"Na": 0.87, "Cu": 0.34, "Np": 1.84, "Se": -1.06}, "charges_of_unlike_sites_e": {"Se1": -1.01, "Se2": -1.12}, "mean_basin_volumes_Å3": {"Na": 10.3, "Cu": 14.0, "Np": 19.7, "Se": 33.5}}, "structure": {"cell": {"a": 14.564, "b": 4.007, "c": 7.553, "beta": 113.4}, "sites": [["Na", "4i", 0.1338, 0, 0.5679], ["Cu", "4i", 0.3145, 0, 0.0065], ["Np", "2a", 0, 0, 0], ["Se", "4i", 0.2101, 0, 0.203], ["Se", "4i", 0.4849, 0, 0.2541]], "relaxed_in": "r²SCAN", "starting_structure": "a calculated one from the Open Quantum Materials Database"}, "ground_state": {"method": "r²SCAN", "program": "our DFT code", "energy_above_hull_meV_per_atom": 0, "magnetic_order": "antiferromagnetic"}, "notes_on_the_results": {"notes": ["The remaining notes are on the crystal's structure and ground state.", "The ground state's band edges weren't searched for again with spin–orbit coupling, so its gap with that may be too wide."]}, "run_times": {"this_property": ["Our DFT code, r²SCAN single point with Bader charges (18 atoms, 120 k-points, spin-polarised): 16 min on 16 vCPUs (Intel Xeon)."]}}